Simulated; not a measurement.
{"formula": "LiAg2AsSe4", "space_group": "I-4", "property": "spin–orbit splittings at the band edges", "method": {"name": "r²SCAN with spin–orbit coupling", "program": "dft", "known_error": "In our tests on 11 semiconductors with no atom heavier than tellurium, r²SCAN's split-off energies were typically 5% under the measured ones (in Carrier and Wei, arXiv:cond-mat/0403409), while its gaps are usually too narrow, and its spin splittings have had only one test against measurement (Sakano et al., arXiv:1205.3005)."}, "notes": ["The bands, and so the gap, were made self-consistent with spin–orbit coupling, with no atom moved.", "Coordinates of k are in the reciprocal axes of the conventional cell.", "The remaining notes are on the crystal's structure and ground state.", "r²SCAN+rVV10 puts Cu's and Ag's filled d levels too high, so such a compound's gap is typically 0.6 to 1.1 eV too narrow, and can close."], "caution": "Some of these results are doubtful; see the notes after them.", "values": {"r²SCAN_gap_without_the_coupling_eV": 0.73, "r²SCAN_gap_with_the_coupling_eV": 0.69, "valence_top_at": "near k = (0.03, 0, 0.01)", "conduction_bottom_at": "Γ", "valence_split_off_energy_eV": 0.22, "valence_spin_splitting_meV": 18, "valence_spin_splitting_coefficient_α_eV_Å": 0.31, "conduction_spin_splitting_meV": 0, "conduction_spin_splitting_coefficient_α_eV_Å": "under 0.05"}, "structure": {"cell": {"a": 5.928, "c": 11.226}, "sites": [["Li", "2a", 0, 0, 0], ["Ag", "2b", 0, 0, 0.5], ["Ag", "2c", 0, 0.5, 0.25], ["As", "2d", 0, 0.5, 0.75], ["Se", "8g", 0.2193, 0.2647, 0.8725]], "relaxed_in": "r²SCAN+rVV10", "starting_structure": "a calculated one from the Alexandria database"}, "ground_state": {"method": "r²SCAN+rVV10", "program": "dft", "energy_above_hull_meV_per_atom": 53, "magnetic_order": "none"}, "notes_on_the_results": {"notes": ["r²SCAN's gap with the coupling, 0.69 eV, is well under HSE06's with spin–orbit coupling, 1.29, which can make the spin splittings many times too large.", "Without the coupling, the valence edge at Γ has three levels within 155 meV. With it, the second pair of levels there lies 120 meV lower than the first, and the third 308 meV lower. That fits one threefold level which the crystal field has split, with a split-off energy of 221 meV, though the levels' orbitals weren't examined.", "Without the coupling, the conduction edge isn't a threefold level that lies clear of the other bands, so it gets no split-off energy.", "Spins at the valence edge: the band's two branches lie 18 meV apart. The edge lies 0.028 Å⁻¹ from Γ, where time reversal makes them meet, and 4.4 meV higher than the band there. Near Γ they part by 2αk, with a linear coefficient α of 0.31 eV Å across [0 0 1] and next to nothing along it. The spins turn the opposite way to k as k goes round the point, in Dresselhaus's pattern. Their component along any one axis makes up at most 50% of their squared length, with each direction of k weighted by its splitting squared. Rashba's pattern makes up 0% of the spins' squared length, with the same weights.", "Spins at the conduction edge: the band's two branches lie within 1 meV of each other. Near Γ they have no splitting that is linear in k, or one with a coefficient under 0.05 eV Å. The fit gives about 0.022, which is too small to be resolved here."]}, "run_times": {"this_property": ["r²SCAN single point, 2 runs (8 atoms): 5 s (4×4×4 k-mesh) and 19 s (200 k-points) on 4 vCPUs.", "r²SCAN single point with band energies, 2 runs (8 atoms, 128 k-points): 12 s (bands at 3 k-points) and 34 s (bands at 97 k-points) on 4 vCPUs (Intel Xeon).", "r²SCAN+SOC single point with band energies (8 atoms, 75 k-points, with a search for the band edges over many further k-points): 13 s on 16 vCPUs (AMD EPYC).", "Together these used 8.1 vCPU-minutes."]}}